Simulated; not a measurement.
{"formula": "Ba2Sc2O5", "space_group": "Pbam", "property": "electric field gradients and quadrupole couplings", "method": {"name": "r²SCAN", "program": "dft", "known_error": "In our tests on 74 crystals, 83 quadrupole couplings of various elements lay typically 10% from the measured ones, and within 25% four times in five, though small ones can be far off."}, "notes": ["The gradients are for atoms at rest. Vzz is the tensor's principal value of largest size. A coupling is the size of eQVzz/h, for the isotope's tabulated quadrupole moment Q (Stone, IAEA, INDC(NDS)-0833, 2021). A site's number counts its element's sites in the structure's order.", "The remaining notes are on the crystal's structure and ground state.", "The gap in r²SCAN is typically 20 to 30% too narrow, by our tests."], "structure": {"cell": {"a": 5.967, "b": 11.801, "c": 3.999}, "sites": [["Ba", "4g", 0.2341, 0.1263, 0], ["Sc", "4h", 0.2365, 0.8674, 0.5], ["O", "2b", 0, 0, 0.5], ["O", "4g", 0.1932, 0.4011, 0], ["O", "4h", 0.0208, 0.7417, 0.5]], "relaxed_in": "r²SCAN", "starting_structure": "a calculated one from the Materials Project"}, "values": {"sites": {"Ba": {"Vzz_1e21_V_per_m2": -6.53, "asymmetry": 0.74, "isotope": "137Ba", "quadrupole_coupling_size_MHz": 37.2, "highest_NQR_line_MHz": 20.2}, "Sc": {"Vzz_1e21_V_per_m2": 4.76, "asymmetry": 0.1, "Vzz_axis": "towards a neighbouring O", "isotope": "45Sc", "quadrupole_coupling_size_MHz": 25.3, "highest_NQR_line_MHz": 5.42}, "O1": {"Vzz_1e21_V_per_m2": 2.72, "asymmetry": 0.39, "isotope": "17O", "quadrupole_coupling_size_MHz": 1.68, "highest_NQR_line_MHz": 0.491}, "O2": {"Vzz_1e21_V_per_m2": -2.34, "asymmetry": 0.57, "isotope": "17O", "quadrupole_coupling_size_MHz": 1.45, "highest_NQR_line_MHz": 0.412}, "O3": {"Vzz_1e21_V_per_m2": 1.21, "asymmetry": 0.35, "isotope": "17O", "quadrupole_coupling_size_MHz": 0.75, "highest_NQR_line_MHz": 0.22}}}, "ground_state": {"method": "r²SCAN", "program": "dft", "energy_above_hull_meV_per_atom": 18, "magnetic_order": "none"}, "run_times": {"this_property": ["r²SCAN single point with electric field gradients (18 atoms, 140 k-points): 11 s on 4 vCPUs (AMD EPYC)."]}}